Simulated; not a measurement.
{"formula": "Fe5Ga3Ge2", "space_group": "Cmcm", "property": "magnetic ground state among collinear orders", "method": {"name": "r²SCAN", "program": "dft", "known_error": "On metals of V to Ni other than oxides and halides in our tests, it told rightly whether a magnet has a net moment or is an antiferromagnet in 82 of 96, made strong magnets' net moments 14% too large on average, and gave moments to 13 of 22 that have no magnetic order. Its competing phases and elements may have used any of our builds. Put on one zero, their energies agreed within 0.13 meV per atom in nine of ten, but about one magnetic run in fifty ended in another state."}, "notes": ["The moments are spins alone, and a site's is that within a sphere whose radius is about 0.4 of its atom's shortest bond.", "A label such as Fe1 counts that element's sites, in the structure's order.", "r²SCAN puts the magnetic metals Cr, Fe and Co too low in energy beside many of their compounds, so one that has been made can seem unstable, most of all where that element is among its competing phases.", "Plain r²SCAN's moments in the antiferromagnetic metals that we tested were about right where the measured ones are large, but 1 to 2 μB too high where those are about 2 μB or less. Plain r²SCAN also gives moments, small or large, to many metals that have no magnetic order."], "caution": "Some of these results are doubtful; see the notes after them.", "structure": {"cell": {"a": 4.022, "b": 11.946, "c": 11.464}, "sites": [["Fe", "4c", 0, 0.3414, 0.25], ["Fe", "8f", 0, 0.1535, 0.1391], ["Fe", "8f", 0, 0.4701, 0.637], ["Ga", "4a", 0, 0, 0], ["Ga", "8f", 0, 0.3289, 0.0228], ["Ge", "4c", 0, 0.718, 0.25], ["Ge", "4c", 0, 0.9615, 0.25]], "relaxed_in": "r²SCAN", "starting_structure": "a calculated one from the Open Quantum Materials Database"}, "values": {"magnetic_order": "antiferromagnetic", "kind_of_order_is_decided_in_this_method": true, "net_moment_μB_per_formula_unit": 0.0, "site_moments_μB": {"Fe1": [2.49, -2.49], "Fe2": [2.42, -2.42], "Fe3": [2.51, -2.51], "Ge1": [0.1, -0.1], "Ge2": [0.07, -0.07]}, "list_of_orders": [{"order": "the ground state's order (spins opposed in none of the Fe2–Fe2 pairs at 2.51 Å, none of the Fe1–Fe2 pairs at 2.61 Å, all of the Fe3–Fe3 pairs at 3.00 Å and all of the Fe1–Fe3 pairs at 4.60 Å)", "energy_meV_per_magnetic_atom": -1.1}, {"order": "parallel spins", "energy_meV_per_magnetic_atom": 0}, {"order": "spins opposed in half of the Fe2–Fe2 pairs at 2.51 Å, 1/4 of the Fe1–Fe2 pairs at 2.61 Å, half of the Fe3–Fe3 pairs at 3.00 Å and 3/4 of the Fe1–Fe3 pairs at 4.60 Å", "energy_meV_per_magnetic_atom": 33}, {"order": "spins opposed in all of the Fe2–Fe2 pairs at 2.51 Å, half of the Fe1–Fe2 pairs at 2.61 Å, none of the Fe3–Fe3 pairs at 3.00 Å and half of the Fe1–Fe3 pairs at 4.60 Å", "energy_meV_per_magnetic_atom": 67}]}, "ground_state": {"method": "r²SCAN", "program": "dft", "energy_above_hull_meV_per_atom": 45}, "notes_on_the_results": {"notes": ["By their coarse meshes of k-points, the list's energies can be several meV off.", "Spins are parallel out to 2.60 Å, and opposed in all of the Fe3–Fe3 pairs at 3.22 Å and in none of the Fe2–Fe3 pairs at 3.58 Å. The spins form (001) layers 1.3 to 3.2 Å apart, three up and three down.", "This is the lowest state found from 83 collinear starts. The list's distances and energies, per Fe, are from rougher runs with fewer k-points, on the structure relaxed from parallel spins. With the two compared states relaxed and with the full k-points, this state lies 13.0 meV per Fe below parallel spins. The list leaves out further states, from +34 up.", "This order ends lower than in the list, after a relaxation that shifts atoms by up to 0.11 Å."]}}